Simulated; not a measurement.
{"step": "cyclo[CCH2CH2CHCCHCH2CH]* + O* → cyclo[CCCH2CH2CCHCH2CH]* + OH*", "face": "Ir(111)", "about": "Part of a network of reactions for the thermal atomic layer deposition of Ir on itself. The slab was cut from the crystal at rev-vdW-DF2's lattice (a = 3.859 Å), and is 11.1 Å thick, with its lowest 67% of atoms held. In rev-vdW-DF2's tests of this slab with Cl, CO and an adatom, a finer k-mesh than the energies' moved an energy of adsorption by up to 0.02 eV (1.0%), a wider cell (where the site was the same) by 0.05 eV (2.3%), and more held layers by 0.06 eV (2.9%), where the percentages are of those energies' mean size.", "method": "Plane-wave PAW DFT in our DFT code. rev-vdW-DF2 made the structures and vibrations, from starts that learned potentials proposed, and r²SCAN+rVV10, optB88-vdW and RPBE are single points on those structures. optB88-vdW is close kin to rev-vdW-DF2, so their agreement shows little, and RPBE has no dispersion, so it binds large fragments too weakly. A star marks what is adsorbed. Each fragment is alone in its cell on a clean face, where a film that grows is crowded and rough. Energies are electronic, with no zero-point energy unless they say so. The slab is Ir96, with its lowest 64 atoms held, in a cell of 1.03 nm² by 27.5 Å, with a dipole correction. Its k-mesh is 2×2 shifted for structures and 3×3 shifted for energies, which are extrapolated from a Gaussian smearing of 0.2 eV. Each energy had a search for lower electronic states. rev-vdW-DF2's also tested for a magnet, and the other methods have spin only where it found one. Wavenumbers are with the slab held still, so by the reduced mass the stretch of a bond to one of its atoms is too low, by up to about half where that atom is much the lighter. Reactants and products are each at their lowest found, and apart, from runs that aren't among those timed here. Atoms count as bonded within 1.22 times the sum of their covalent radii plus 0.1 Å, and hollows of different stacking aren't told apart.", "search": "The learned potential PET-MAD began 18 scans and 40 guesses with the bonds half made, and refined the lowest, which it also tried at 24 other places. Another learned potential climbed from 32 copies of the lowest tops. DFT tried 3 of the lowest paths, and a lower one may exist. Moves between sites and conformers are taken to be faster than the step. One calculator jumped between all these structures, which is the likely cause of any warning on its trajectory's energy.", "known_errors": ["Against 15 barriers of small molecules on Ru, Rh, Ir and NiAl, derived from measurements (three are those of functionals that match molecular beams, one of them RPBE), the mean absolute error was 0.41 eV (46% of the mean size) in rev-vdW-DF2, 0.50 (55%) in r²SCAN+rVV10, 0.35 (39%) in optB88-vdW and 0.16 (18%) in RPBE. On average rev-vdW-DF2 put the 7 from the gas 0.56 eV (77%) too low, the 5 splittings on the surface 0.29 eV (31%) too low and the 3 recombinations 0.28 eV (22%) too high. In rev-vdW-DF2, 29 differences between them of over 0.2 eV (0.87 on average) were 58% off, and 86% had the right sign. So rev-vdW-DF2 missed our pass mark (0.2 eV and 25%, with differences under 50% off and 85% right in sign). RPBE met it. Trends between faces are barely tested. No measured case had a halogen, a precursor or a large ligand, or was on Mo or a silicide.", "A random 162 steps were searched again on PET-MAD alone, about three times as hard and from another seed. In rev-vdW-DF2 its top was over 0.1 eV lower (about 14% of a typical barrier) in 24, and that much higher in 11. Only 10 of the lower ones were converged saddles that lead to the products, and those were at most 0.5 eV lower.", "As a test of the program alone, VASP made r²SCAN+rVV10 single points on the same structures for 1099 steps of smaller fragments without spin. Its barriers differed from our DFT code's by a mean 0.004 eV (0.6% of their mean size), and by at most 0.03."], "outcome": "The top is a saddle that was converged on DFT's forces, with a negative curvature along its mode. DFT relaxations from its two sides gave the structures before and after it. Those could stop at 0.05 eV/Å, so either may be a shelf and no true minimum.", "top_above_the_reactants_eV": {"rev-vdW-DF2": 1.29, "r²SCAN+rVV10": 1.33, "optB88-vdW": 1.38, "RPBE": 1.35, "range": "0.09 eV, 7% of their mean size (0.09 eV without RPBE)"}, "reaction_energy_eV": {"rev-vdW-DF2": -0.04, "r²SCAN+rVV10": -0.13, "optB88-vdW": 0.01, "RPBE": -0.07, "range": "0.14 eV, of values near zero (0.14 eV without RPBE)", "signs": "too near zero to tell"}, "rates": {"about": "By transition-state theory, at kT/h over the highest in free energy of the top and the two sides, with no tunnelling, diffusion or count of equivalent paths. Where two fragments meet, a constant is per site, and is to be multiplied by both coverages. The adsorbate's atoms vibrate harmonically on a rigid slab, with imaginary modes and those under 50 cm⁻¹ raised to that, which understates the entropy of what is loosely bound.", "°C": [200, 300, 400], "forward": {"rev-vdW-DF2_zero_point_change_to_the_top_eV": -0.12, "rev-vdW-DF2_prefactor_over_the_top_at_300_°C_per_s": "1.3e+13", "log10_rate_constant_per_s": {"rev-vdW-DF2": [0.5, 2.8, 4.4], "r²SCAN+rVV10": [0.2, 2.5, 4.1], "optB88-vdW": [-0.4, 2.0, 3.7], "RPBE": [-0.1, 2.3, 3.9], "range": [0.9, 0.8, 0.7], "range_without_RPBE": [0.9, 0.8, 0.7]}}, "backward": {"rev-vdW-DF2_zero_point_change_to_the_top_eV": -0.14, "rev-vdW-DF2_prefactor_over_the_top_at_300_°C_per_s": "4.8e+12", "log10_rate_constant_per_s": {"rev-vdW-DF2": [0.0, 2.2, 3.8], "r²SCAN+rVV10": [-1.3, 1.1, 2.9], "optB88-vdW": [-0.4, 1.9, 3.5], "RPBE": [-1.0, 1.4, 3.1], "range": [1.3, 1.1, 0.9], "range_without_RPBE": [1.3, 1.1, 0.9]}}}, "in_rev-vdW-DF2": {"apart": {"cyclo[CCH2CH2CHCCHCH2CH]*": "C to 2 Ir (×2); C to 1 Ir (×3)", "O*": "O to 3 Ir", "cyclo[CCCH2CH2CCHCH2CH]*": "C to 2 Ir (×3); C to 1 Ir (×2)", "OH*": "O to 2 Ir"}, "along_the_path": {"before": {"eV_against_the_top_on_the_structures_mesh": -1.08, "parting_C16–H17_Å": 1.11, "forming_H17–O18_Å": 2.92, "bonded": "C to 2 Ir (×2); C to 1 Ir (×3); O to 3 Ir"}, "top": {"eV_against_the_top_on_the_structures_mesh": 0.0, "parting_C16–H17_Å": 1.33, "forming_H17–O18_Å": 1.38, "bonded": "C to 2 Ir (×3); C to 1 Ir (×2); O to 2 Ir"}, "after": {"eV_against_the_top_on_the_structures_mesh": -0.89, "parting_C16–H17_Å": 2.32, "forming_H17–O18_Å": 0.98, "bonded": "C to 2 Ir (×3); C to 1 Ir (×2); O to 2 Ir"}}, "at_the_top": {"bonds_to_the_slab_Å": {"C1–Ir(s)": [2.06, 2.09], "C2–Ir(s)": [2.17], "C7–Ir(s)": [2.14], "C9–Ir(s)": [2.06, 2.13], "C16–Ir(s)": [2.29, 2.29], "O18–Ir(s)": [2.0, 2.1]}, "own_bonds_Å": {"C1–C2": 1.47, "C2–C4": 1.53, "C4–C7": 1.53, "C7–C9": 1.49, "C9–C10": 1.53, "C10–C13": 1.55, "C1–C16": 1.46, "C13–C16": 1.52, "C16–H17": 1.33}, "bader_charge_e": -1.06, "bader_charges_e": {"C1": -0.24, "C2": -0.06, "C4": 0.05, "C7": -0.08, "C9": -0.21, "C10": 0.04, "C13": 0.05, "C16": -0.28, "O18": -0.81}, "work_function_eV": {"clean": 5.75, "with_it": 4.61}, "d_band_centre_of_the_bonded_atoms_when_clean_eV": -2.13, "largest_move_of_a_slab_atom_Å": 0.17, "wavenumbers_cm-1": "1381i 147 164 188 235 259 289 295 337 348 385 414 448 484 524 547 564 629 677 693 766 787 844 874 887 916 953 969 992 1003 1026 1079 1087 1150 1169 1173 1192 1247 1260 1281 1285 1322 1397 1404 1418 1431 2846 2864 2922 2924 2937 2965 2973 2989", "structure_Å": "C1 0.00 0.00 1.57; C2 0.14 1.36 2.11; H3 -0.75 1.72 2.64; C4 1.44 1.74 2.82; H5 1.46 1.26 3.83; H6 1.44 2.82 3.00; C7 2.72 1.36 2.07; H8 3.61 1.76 2.60; C9 2.88 -0.08 1.71; C10 2.78 -1.18 2.76; H11 3.33 -2.07 2.39; H12 3.30 -0.86 3.68; C13 1.33 -1.61 3.07; H14 0.92 -1.05 3.93; H15 1.31 -2.68 3.34; C16 0.39 -1.36 1.89; H17 -0.85 -1.83 1.94; O18 -2.16 -1.54 1.63; Ir(s) -1.43 -0.27 0.13; Ir(s) 1.47 -0.37 0.13; Ir(s) 0.02 2.10 0.08; Ir(s) 2.77 2.11 0.07; Ir(s) 4.15 -0.29 0.10; Ir(s) 0.12 -2.72 0.08; Ir(s) -2.70 -2.68 0.08"}}, "run_times": ["a search for a fragment's poses with the learned potential PET-MAD (113 atoms): 911 s on 16 vCPUs (AMD EPYC).", "a search for a step's saddles with the learned potential PET-MAD (114 atoms): 2,183 s on 16 vCPUs (AMD EPYC).", "rev-vdW-DF2 search for a saddle and its ends in our DFT code, with the learned potential PET-MAD choosing the steps, 2 runs (114 atoms): 802 to 1,231 s each on 16 vCPUs (AMD EPYC).", "rev-vdW-DF2 relaxation of a slab in our DFT code (96 atoms): 58 s on 16 vCPUs (AMD EPYC).", "rev-vdW-DF2 single point on a slab in our DFT code, with a search for lower electronic states, 3 runs (96 to 114 atoms): 30 to 809 s each on 16 vCPUs (AMD EPYC).", "r²SCAN+rVV10 single point on a slab in our DFT code, with a search for lower electronic states, 2 runs (96 to 114 atoms): 206 to 369 s each on 16 vCPUs (AMD EPYC).", "optB88-vdW single point on a slab in our DFT code, with a search for lower electronic states, 2 runs (96 to 114 atoms): 52 to 118 s each on 16 vCPUs (AMD EPYC).", "RPBE single point on a slab in our DFT code, with a search for lower electronic states, 2 runs (96 to 114 atoms): 39 to 67 s each on 16 vCPUs (AMD EPYC).", "searches for saddles and their ends with a learned potential, and not DFT (114 atoms): 8 s on one shared H100.", "rev-vdW-DF2 force constants of an adsorbate by finite differences in our DFT code, 3 runs (114 atoms): 959 to 1,139 s each on 16 vCPUs (AMD EPYC)."]}